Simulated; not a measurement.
{"formula": "Sr3Fe2TeO9", "space_group": "P-3m1", "property": "band gap and magnetic moments under pressure", "method": {"name": "r²SCAN+U (U = 2.5 eV on Fe), from cells of slightly less and more volume with the shape and atoms relaxed, at 0 K", "program": "dft", "known_error": "In our tests of r²SCAN on nine mostly stiff crystals without moments, the gap's dE/d ln V was on average 1.0 eV from the measured one and its dE/dP 7 meV per GPa, though a soft crystal's error per GPa can be many times that, and those tests say nothing of a magnet's slopes."}, "notes": ["The slopes leave out spin–orbit coupling, which can change them.", "The remaining notes are on the crystal's structure and ground state.", "In our tests on oxides, the gap in r²SCAN with a U missed measured ones by 0.5 eV on average, and was about as often too wide as too narrow.", "r²SCAN+U can choose the wrong magnetic order, or give one to a crystal that really has none."], "caution": "Some of these results are doubtful; see the notes after them.", "structure": {"cell": {"a": 5.584, "c": 6.874}, "sites": [["Sr", "1a", 0, 0, 0], ["Sr", "2d", "1/3", "2/3", 0.3217], ["Fe", "2d", "1/3", "2/3", 0.8499], ["Te", "1b", 0, 0, 0.5], ["O", "3e", 0.5, 0, 0], ["O", "6i", 0.1622, 0.8378, 0.6605]], "relaxed_in": "r²SCAN+U (U = 2.5 eV on Fe)", "starting_structure": "a calculated one from the Materials Project"}, "values": {"gap_slope_with_pressure_meV_per_GPa": null, "gap_slope_with_log_volume_eV": null, "least_direct_gap_slope_with_log_volume_eV": -4.61, "log_moment_slope_with_log_volume": 0.03, "hydrostatic_bulk_modulus_GPa": 151}, "ground_state": {"method": "r²SCAN+U", "program": "dft", "energy_above_hull_meV_per_atom": 0, "band_gap_eV": 3.04, "band_gap_with_spin_orbit_eV": 3.04, "magnetic_order": "antiferromagnetic"}, "notes_on_the_results": {"notes": ["With 2% less and more volume (steps of 0.02 in ln V), and the shape and atoms relaxed, in the same magnetic order, the pressure changes by +3.18 and −2.88 GPa, which is a bulk modulus of 151 GPa. Each 1% of volume changes a by 0.34% and c by 0.33%.", "The r²SCAN+U gap changes by +41 meV when squeezed and by −93 meV when stretched. Those make no single slope, as the top of the valence bands moves to another k-point when squeezed. The squeezed side alone gives a dE/d ln V of −2.07 eV and the stretched side −4.63, and neither counts as a result.", "The least direct gap changes by +92 meV when squeezed and by −93 meV when stretched, so its dE/d ln V is −4.61 eV and its dE/dP is 30.5 meV per GPa.", "The integral of the spin density's size, which is 0.60 μB per atom, changes by −0.07% when squeezed and by +0.05% when stretched, so d ln m/d ln V is 0.03."]}, "run_times": {"this_property": ["r²SCAN+U relaxation in a fixed cell, 5 runs (15 atoms, 288 k-points, spin-polarised): from 18 s (1 step) to 49 s (6 steps) on 16 vCPUs (AMD EPYC), summing to 2.8 min.", "r²SCAN+U single point with band energies, 3 runs (15 atoms, 288 k-points, spin-polarised): from 23 s (bands at 44 k-points) to 25 s (bands at 50 k-points) on 16 vCPUs (AMD EPYC), summing to 72 s.", "Together these used 64 vCPU-minutes."]}}